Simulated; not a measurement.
{"formula": "K2TiPoS2", "space_group": "Cmcm", "property": "relaxed structure and formation energy", "method": {"name": "r²SCAN+rVV10", "program": "our DFT code", "known_error": "On compounds with a large volume per atom in our tests, it missed measured formation enthalpies by 0.06 eV per atom and volumes by 1.7% on average."}, "notes": ["A learned potential took the relaxation's first steps, and DFT finished it. No distortion of lower symmetry was looked for, except any that an order of spins or orbitals brings, so the crystal may be unstable against one.", "The values with spin–orbit coupling rest on a further run, with no atom moved. All the others leave it out. In our tests on six compounds, our DFT code and VASP differed by 0.01 eV per atom on average in the coupling's effect on the formation energy.", "The hull is built from a list of measured and predicted phases of these elements, in the same method. Most of those were relaxed by a learned potential and then loosely by DFT, which in a few left the potential's cell as it was.", "In our tests the cohesive energies of 22 transition metals missed by 0.4 eV per atom on average, and a compound carries its elements' errors in proportion.", "Without spin–orbit coupling, which lowers free atoms of Tl, Pb, Bi and Po, the cohesive energy is too high.", "The density takes Po's mass number as 209.", "Our list of phases has no other structure of this formula, so none was compared.", "Nearly all the compounds of Po from which the hull is built are copies of like elements' compounds, so a missing competing phase is likelier than usual.", "Polonium has no stable isotope, so this crystal is radioactive.", "Its two gaps alone don't show whether spin–orbit coupling has inverted the bands.", "Without spin–orbit coupling, the gap in r²SCAN+rVV10 of a compound of Pb, Bi or Po can be far wider than the real one, as it is in PbTe and Bi₂Te₃.", "With spin–orbit coupling a gap in r²SCAN+rVV10 is usually too narrow, unless the bands are inverted, so it needn't be nearer the real one than the gap without."], "caution": "Some of these results are doubtful; see the notes after them.", "structure": {"cell": {"a": 11.448, "b": 9.256, "c": 6.521}, "sites": [["K", "8g", 0.1726, 0.1927, 0.25], ["Ti", "4c", 0, 0.5676, 0.25], ["Po", "4c", 0, 0.8561, 0.25], ["S", "8e", 0.3578, 0, 0]], "relaxed_in": "r²SCAN+rVV10", "before_relaxation": {"source": "a guess, made by putting other elements into another crystal's structure, with its cell estimated from like compounds, by learned potentials and a fit to DFT's volumes", "space_group": "Cmcm", "cell": {"a": 11.569, "b": 9.307, "c": 6.524}, "sites": [["K", "8g", 0.1717, 0.1888, 0.25], ["Ti", "4c", 0, 0.5663, 0.25], ["Po", "4c", 0, 0.8532, 0.25], ["S", "8e", 0.3586, 0, 0]]}}, "values": {"formation_energy_eV_per_atom": -1.39, "energy_above_hull_meV_per_atom": 0, "cohesive_energy_eV_per_atom": 3.95, "band_gap_eV": 0.65, "gap_is_direct": true, "least_direct_gap_eV": 0.65, "density_g_per_cm3": 3.84, "volume_Å3_per_atom": 28.79, "magnetic_order": "none", "formation_energy_with_spin_orbit_eV_per_atom": -1.364, "band_gap_with_spin_orbit_eV": 0.51, "least_direct_gap_with_spin_orbit_eV": 0.51, "dimensions_of_bonding": 3, "is_polar": false, "nearest_neighbours_Å": {"Ti–S": 2.39, "Ti–Po": 2.67, "K–S": 3.22}, "neighbours": {"K": "4 S (2 at 3.22 and 2 at 3.30 Å) [KS₄, all to one side, with angles of 59, 61, 107 and 143°]", "Ti": "4 S at 2.39 Å, 1 Po at 2.67 Å and 2 Ti at 3.49 Å [TiS₄, all to one side, with angles of 86 and 150°]", "Po": "1 Ti at 2.67 Å", "S": "2 Ti at 2.39 Å (94° apart) and 4 K (2 at 3.22 and 2 at 3.30 Å) [STi₂K₄ octahedron, uneven bonds, angles 73 to 101°]"}, "shortest_distances_of_other_pairs_Å": {"K–Po": 3.69, "K–K": 3.86, "K–Ti": 3.92}, "lowest_mixture_of_other_formulas": [{"formula": "K2TiS3", "space_group": "C2/c", "share_of_atoms": 0.4, "formation_energy_eV_per_atom": -1.601, "structure_is_from": "the Materials Project"}, {"formula": "KPo", "space_group": "Pbam", "share_of_atoms": 0.283, "formation_energy_eV_per_atom": -0.887, "structure_is_by_analogy": true}, {"formula": "KTi6S8", "space_group": "P-3", "share_of_atoms": 0.25, "formation_energy_eV_per_atom": -1.707, "structure_is_by_analogy": true}, {"formula": "K5Po3", "space_group": "I4/mcm", "share_of_atoms": 0.067, "formation_energy_eV_per_atom": -1.041, "structure_is_by_analogy": true}], "energy_above_that_mixture_meV_per_atom": -2}, "notes_on_the_results": {"notes": ["With a gap as narrow as this crystal's, r²SCAN+rVV10 can put the wrong valley lowest, as it does in Ge.", "Through its 4 S, Ti shares edges with 2 Ti. That count leaves out K and Po.", "The formation energy is relative to bcc K, ω-Ti (lower in r²SCAN+rVV10 than its usual form), simple cubic Po and orthorhombic S₈.", "The relaxed crystal is itself among the listed phases, one built by analogy with a form of K₂TiTeS₂.", "No moments survive from a start with parallel spins.", "The band gap is direct, at the zone-boundary point k = (1, 0, 0). The conduction bands are as low at Γ, to within 0.01 eV. Here k is in the reciprocal axes of the conventional cell."]}, "run_times": {"relaxation_and_ground_state": ["The learned potential PET-MAD, first guess at the structure, which DFT may not use (12 atoms): 9 s on 4 vCPUs (AMD EPYC).", "Our DFT code, r²SCAN+rVV10 single point, 4 runs (12 atoms): from 29 s (36 k-points) to 86 s (36 k-points, spin-polarised) on 4 vCPUs (Intel Xeon), summing to 3.4 min.", "Our DFT code, r²SCAN+rVV10 relaxation (12 atoms, 54 k-points, 8 steps): 54 s on 16 vCPUs (Intel Xeon).", "Our DFT code, r²SCAN+rVV10 single point with band energies (12 atoms, 72 k-points, bands at 86 k-points): 9 s on 16 vCPUs (AMD EPYC).", "Our DFT code, r²SCAN+rVV10 single point with band energies (12 atoms, 72 k-points, bands at 8 k-points): 35 s on 4 vCPUs (Intel Xeon).", "Our DFT code, r²SCAN+rVV10+SOC single point with band energies, 2 runs (12 atoms, 36 k-points): 59 s (bands at 11 k-points) and 2.2 min (with a search for the band edges over many further k-points) on 16 vCPUs.", "Together these used 84 vCPU-minutes."]}}